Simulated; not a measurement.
{"formula": "Sr7Nb6O21", "space_group": "R-3", "property": "orbital make-up of the electronic states", "method": {"name": "r²SCAN, with Löwdin's projections of the states", "program": "our DFT code", "known_error": "In our tests on 61 crystals, our DFT code and VASP agreed within 0.05 eV on a centre and 1 point on a share nine times in ten, but another choice of orbitals often changes a share by 10 to 60% of itself, and typically moves a centre by 0.1 eV, or by 0.3 for an early metal's d and 0.7 for a metal's p."}, "notes": ["Our DFT code projects the states on free atoms' orbitals, made orthogonal by Löwdin's method, and our own script averages over energy, so counts and shares are approximate.", "A shell's centre is the mean energy of the middle 80% of its filled states, over all its element's atoms, and its marks are the means around their 10% and 90% points. Its count includes its share of the bonds, so a formally empty shell has one too.", "What a shell has below the lowest energy that is counted, as in the 2s bands of N, O and F, is left out, so its count can be short.", "Energies are from the Fermi level, and states are counted down to −12 eV. A shell may have gaps between its marks, so its centre is a mean and needn't be a level. Weight in a distant band can pull a mark far out, and the centre too.", "Densities of states are of both spins, and are converged to about 5%, except beside narrow peaks and in dips. Those at the Fermi level are averaged over about 0.1 eV, so beside a steep edge they take in its tail.", "The rest of the states lies in shells that aren't named, such as most elements' outer s, or in no orbital, as between the atoms. Most metals' empty p shells aren't projected on, so their neighbours' counts and shares take in part of that weight.", "The empty d shell of Sr is projected on for the shares, and not for the counts.", "The d shell of Sr is wide enough to take in part of the neighbours' states, so its weight at the Fermi level can be too high."], "values": {"filled_shells": {"Nb 4d": {"electrons_per_atom": 2.7, "centre_eV": -6.4, "lower_mark_eV": -7.9, "upper_mark_eV": -2.2}, "O 2p": {"electrons_per_atom": 5.0, "centre_eV": -5.3, "lower_mark_eV": -7.4, "upper_mark_eV": -3.8}}, "states_at_the_fermi_level_per_eV_per_atom": 0.12, "mean_states_per_eV_per_atom_in_ranges_from_the_fermi_level": {"−1.5 to 0 eV": 0.039, "−0.3 to 0 eV": 0.17, "0 to 0.3 eV": 0.1, "0 to 1.5 eV": 0.29}, "shares_at_the_fermi_level_percent": {"Nb 4d": 82, "O 2p": 14, "Sr 4d": 2, "the rest": 1}, "states_at_the_fermi_level_per_eV_per_atom_of_its_element": {"Sr 4d": 0.013, "Nb 4d": 0.55, "O 2p": 0.027}}, "structure": {"cell": {"a": 5.679, "c": 48.532}, "sites": [["Sr", "3a", 0, 0, 0], ["Sr", "6c", 0, 0, 0.1525], ["Sr", "6c", 0, 0, 0.2327], ["Sr", "6c", 0, 0, 0.3837], ["Nb", "6c", 0, 0, 0.0728], ["Nb", "6c", 0, 0, 0.3095], ["Nb", "6c", 0, 0, 0.457], ["O", "9e", 0.5, 0, 0], ["O", "18f", 0.0048, 0.4623, 0.2398], ["O", "18f", 0.001, 0.4387, 0.1404], ["O", "18f", 0.0054, 0.5244, 0.6196]], "relaxed_in": "r²SCAN", "starting_structure": "a measured one from the Crystallography Open Database"}, "ground_state": {"method": "r²SCAN", "program": "our DFT code", "energy_above_hull_meV_per_atom": 0, "magnetic_order": "none"}, "notes_on_the_results": {"notes": ["Within 1.5 eV of the Fermi level the density of states, per eV and atom and averaged over about 0.1 eV, is highest (0.55) at the upper end of that range. Unaveraged, it is under 0.002, as in a gap or a very light band, from about −3.39 to −0.39 eV.", "The remaining notes are on the crystal's structure and ground state.", "The ground state's Fermi level lies about 0.4 eV above a gap of about 3.0 eV, with 2 electrons between them for every 34 atoms."]}, "run_times": {"this_property": ["Our DFT code, r²SCAN single point with density of states, 2 runs (34 atoms, 7×7×7 k-mesh, 14×14×14 k-mesh for the density of states): 4.3 to 19 min each on 16 vCPUs (AMD EPYC).", "Of these, the runs added for the analysis of the shells used 5.0 vCPU-hours.", "Of these, the runs added for the analysis of the Fermi level used 70 vCPU-minutes."]}}